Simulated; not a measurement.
{"material": "amorphous Sb₂₂Ge₂₀Se₄₃S₁₅", "nominal_atomic_percent": {"Ge": 20.0, "S": 15.0, "Sb": 22.0, "Se": 43.0}, "how_its_cells_were_made": "A learned potential (a NEP) cooled 6 melts of about 100 atoms (starting temperature 1200 K) at 0.7 K/ps, under 0.3 GPa, and another, PET-MAD, annealed them. VASP, in r²SCAN+rVV10 without spin, then relaxed each glass's atoms and volume at 0 K. The melts were cooled under a load, which was chosen to bring six trial glasses near their measured densities. So fast a quench leaves more disorder than a real glass has, and the composition may really crystallise or unmix.", "cell": "Number 6 of 6. One cell's values scatter about the glass's.", "atoms_in_the_cell": {"Ge": 20, "S": 15, "Sb": 22, "Se": 43}, "structure": {"method": "A learned potential's quench, last relaxed in r²SCAN+rVV10 by our DFT code.", "cubic_cell_side_angstrom": 14.318, "positions_angstrom": {"Ge": [[9.66, 11.34, 3.58], [10.21, 9.34, 5.95], [7.99, 9.93, 11.48], [7.28, 5.87, 12.17], [14.23, 3.24, 10.78], [7.96, 6.61, 5.77], [3.72, 7.97, 3.38], [9.6, 14.05, 0.46], [13.48, 0.95, 9.08], [7.04, 11.77, 1.2], [2.51, 1.28, 2.15], [3.68, 12.7, 4.11], [2.66, 1.33, 10.02], [7.4, 5.21, 2.64], [14.17, 3.22, 4.24], [13.51, 5.67, 10.14], [1.15, 6.05, 6.5], [8.08, 3.21, 7.22], [5.65, 7.6, 10.35], [9.65, 4.57, 0.15]], "S": [[9.12, 11.84, 0.32], [6.67, 3.33, 3.63], [7.04, 3.66, 11.98], [5.27, 6.88, 12.43], [9.23, 1.02, 13.05], [1.64, 11.53, 13.14], [11.53, 6.38, 10.91], [11.8, 13.88, 0.97], [9.58, 2.39, 5.78], [6.43, 1.65, 7.36], [4.08, 6.83, 9.01], [6.08, 5.21, 0.89], [2.18, 3.51, 9.92], [1.52, 3.97, 5.43], [7.68, 6.67, 10.12]], "Sb": [[0.13, 13.49, 12.71], [10.91, 13.28, 10.38], [0.71, 10.13, 5.72], [13.52, 5.46, 0.96], [3.19, 3.6, 12.55], [4.46, 3.94, 2.87], [5.17, 12.1, 12.86], [13.29, 9.89, 0.88], [11.56, 8.79, 11.64], [4.38, 12.88, 8.74], [4.39, 8.54, 7.26], [0.12, 13.46, 3.29], [6.74, 0.0, 9.85], [7.68, 2.77, 14.18], [7.48, 14.05, 6.15], [11.4, 2.41, 7.51], [13.93, 7.61, 4.78], [11.01, 13.73, 3.29], [13.64, 9.82, 9.94], [1.75, 9.62, 11.48], [1.7, 9.05, 0.89], [10.57, 6.36, 8.04]], "Se": [[0.39, 2.3, 2.06], [4.04, 2.43, 0.69], [11.85, 3.96, 13.89], [9.72, 4.91, 2.49], [12.73, 4.85, 7.69], [12.02, 7.62, 1.07], [3.27, 0.76, 7.86], [3.49, 6.75, 5.57], [1.64, 13.39, 5.36], [9.42, 3.62, 9.1], [12.1, 1.23, 11.1], [2.74, 10.23, 4.06], [12.51, 11.92, 12.02], [13.34, 11.0, 3.32], [12.29, 13.23, 8.24], [8.37, 13.02, 8.32], [5.85, 10.08, 0.03], [9.0, 6.68, 13.55], [12.71, 4.89, 3.41], [1.06, 13.83, 10.24], [1.46, 7.08, 2.66], [10.13, 11.69, 5.97], [2.34, 9.98, 7.84], [5.78, 13.67, 0.57], [6.57, 5.01, 6.84], [7.21, 11.35, 3.5], [0.52, 7.47, 9.35], [4.09, 1.18, 11.88], [0.77, 3.0, 13.1], [1.03, 7.66, 13.1], [2.15, 13.32, 1.56], [6.91, 7.24, 3.76], [10.13, 5.82, 5.49], [10.27, 8.99, 3.62], [3.76, 1.59, 4.08], [8.19, 8.6, 7.07], [5.32, 12.44, 6.37], [12.93, 1.54, 5.31], [12.13, 8.49, 7.12], [5.89, 9.92, 10.06], [8.83, 0.65, 2.51], [7.53, 12.48, 11.72], [9.98, 10.01, 9.93]]}}, "density": {"method": "The volume that VASP's r²SCAN+rVV10 gave after the learned potential's quench.", "known_error": "It was about 4% under the measured density in 32 chalcogenide glasses and films.", "g_per_cm3": 4.53}, "thermal_conductivity": {"method": "Calculated by the harmonic theory of Allen and Feldman, in r²SCAN+rVV10 without spin, by our plane-wave PAW DFT code. That relaxed the cell's atoms again at its volume, to 0.003 eV/Å, and found its force constants by perturbation theory, at 300 eV and Γ. They were interpolated to 4×4×4 wavevectors, with the long-ranged forces of the Born charges. A mode's diffusivity sums its couplings to the others by the heat flux, and we gave that sum's delta function a Gaussian's standard deviation of 0.42 meV, which is four spacings of the lower half of the modes. The modes have Bose–Einstein statistics, and the structure is frozen at every temperature. Anharmonicity, the long free paths of sound waves, any electrons' heat and a film's interfaces are left out.", "known_error": "It usually reads low, and it failed its check on changes. For about 35 chalcogenide glasses and films at room temperature, it gave a median of about 0.75 of the measured value, and 0.6 to 1.15 for eight in ten. Most bulk selenides read about 0.7, as did Ge₂Sb₂Te₅, the best-measured film, while one laboratory's films and two Te-rich glasses mostly read high. It followed the changes among bulk Ge–Ga–Se glasses, but among like tellurides it did worse than assuming none. Other temperatures are unchecked, and many such glasses soften or crystallise below 600 K.", "at_300_k_w_per_m_k": 0.153, "along_x_y_and_z_at_300_k_w_per_m_k": [0.151, 0.159, 0.149], "by_temperature_w_per_m_k": {"100 K": 0.137, "150 K": 0.146, "200 K": 0.15, "250 K": 0.152, "300 K": 0.153, "400 K": 0.154, "500 K": 0.155, "600 K": 0.155}}, "dielectric_response": {"method": "Perturbation theory in r²SCAN+rVV10 by our DFT code, on one shifted k-point, with the ions' part from the harmonic modes at Γ. One soft mode can dominate that part in a cell.", "known_error": "These weren't checked against measurements, and defect levels in a quenched cell's gap can inflate them. In 99 chalcogenide cells the electronic constant was a median 6% above that of a method in VASP, and the static one 9%.", "electronic_dielectric_constant": 8.67, "static_dielectric_constant": 17.2, "mean_born_charges_e": {"Ge": 2.38, "S": -1.9, "Sb": 2.44, "Se": -1.69}}, "run_times": ["r²SCAN+rVV10 relaxation, perturbation theory with a field and Allen–Feldman sums in our DFT code (100 atoms): 898 s on 16 vCPUs (AMD EPYC)."]}